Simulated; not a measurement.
{"formula": "NbN", "space_group": "Fm-3m", "property": "the elastic constants, and the bulk, shear and Young's moduli", "method": {"name": "small strains, starting from the crystal as relaxed in BEEF-vdW", "program": "VASP 6.6.1", "run_in": "BEEF-vdW", "as_run": ["VASP strained the relaxed crystal, in BEEF-vdW."], "in_general": "The cell is strained slightly along each independent direction, its atoms are relaxed, and the elastic constants are read from the stresses, in the ground state's own method and magnetic order. The moduli are Hill's means for a dense polycrystal at 0 K. They say how a perfect crystal gives at first, and nothing of when it yields or breaks. Our DFT code, VASP or ABINIT gives the forces and stresses, and our own scripts fit the constants to them. Outside our DFT code they also relax the atoms, and they correct VASP's stress for its cutoff."}, "notes": ["VASP strained the relaxed crystal, in BEEF-vdW."], "caution": "Some of these results are doubtful; see the notes after them.", "structure": {"cell": {"a": 4.429}, "sites": [["Nb", "4a", 0, 0, 0], ["N", "4b", 0.5, 0.5, 0.5]], "relaxed_in": "BEEF-vdW", "starting_structure": "a measured one from the Crystallography Open Database"}, "values": {"bulk_modulus_in_GPa": 300, "shear_modulus_in_GPa": 123, "Young's_modulus_in_GPa": 324}, "notes_on_the_results": {"notes": ["Elastic constants in GPa (atoms relaxed under strains of about 2%): C₁₁ = 655, C₁₂ = 123, C₄₄ = 68.9.", "A polycrystal, by Hill's mean: bulk modulus 300 GPa, shear modulus 123 GPa, Young's modulus 324 GPa, Poisson's ratio 0.32. The crystal is so anisotropic that the mean is only a rough guide, since Reuss's and Voigt's bounds put the shear modulus between 97.9 and 148 GPa."]}, "run_times": {"this_calculation": ["The learned potential PET-OMat, finite-difference Hessian to precondition DFT's relaxation, 2 runs (2 atoms): 1 s each on 4 vCPUs (AMD EPYC).", "VASP, BEEF-vdW relaxation in a fixed cell for the elastic constants, 2 runs (2 atoms, 26×26×26 k-mesh, 1 step): 1.9 to 2.2 min each on 16 vCPUs (AMD EPYC).", "Together these used 66 vCPU-minutes."]}}